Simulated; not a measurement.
{"formula": "HgOsO4", "space_group": "C2/c", "property": "band gap", "method": {"name": "HSE06, without phonons or spin–orbit coupling, but for the values that name the coupling", "program": "dft", "known_error": "In our tests HSE06 closed several narrow gaps, of up to 0.3 eV, and an optical one of 0.75 eV. A zero can also be false where the real crystal has a lower symmetry."}, "notes": ["The calculation keeps the crystal's symmetry, so it could miss a gap that needs orbitals or charges to order, or atoms to pair.", "The change that spin–orbit coupling makes to the gap is from HSE06 made self-consistent with it."], "structure": {"cell": {"a": 9.038, "b": 10.595, "c": 5.407, "beta": 120.97}, "sites": [["Hg", "4e", 0, 0.0092, 0.25], ["Os", "4e", 0, 0.6381, 0.25], ["O", "8f", 0.0985, 0.2665, 0.048], ["O", "8f", 0.1541, 0.4536, 0.7428]], "relaxed_in": "r²SCAN+rVV10", "starting_structure": "a calculated one from the Alexandria database"}, "values": {"band_gap_eV": 0.0, "band_gap_with_spin_orbit_eV": 0.0}, "ground_state": {"method": "r²SCAN+rVV10", "program": "dft", "energy_above_hull_meV_per_atom": 97, "band_gap_eV": 0.0, "band_gap_with_spin_orbit_eV": 0.0, "magnetic_order": "none"}, "notes_on_the_results": {"notes": ["The bands touch, cross or nearly do, so any gap is under 0.05 eV.", "The band edges aren't followed once the gap has closed, so how far the bands overlap or have crossed is unknown.", "With the coupling, the bands touch or nearly do, so any gap is under 0.05 eV."]}, "run_times": {"this_property": ["HSE06 single point with band energies (12 atoms, 75 k-points, bands at 11 k-points): 39 s on 16 vCPUs (Intel Xeon).", "HSE06 single point (12 atoms, 75 k-points): 20 s on 16 vCPUs (AMD EPYC).", "r²SCAN+SOC single point with band energies (12 atoms, 144 k-points, with a search for the band edges over many further k-points): 58 s on 16 vCPUs (Intel Xeon).", "HSE06+SOC single point with band energies (12 atoms, 75 k-points, bands at 5 k-points): 2.1 min on 32 vCPUs (AMD EPYC).", "r²SCAN single point (12 atoms, 45 k-points): 6 s on 4 vCPUs (Intel Xeon).", "r²SCAN single point (12 atoms, 441 k-points): 11 s on 16 vCPUs (Intel Xeon).", "r²SCAN single point with band energies (12 atoms, 192 k-points, bands at 303 k-points): 12 s on 16 vCPUs (Intel Xeon).", "Together these used 1.7 vCPU-hours."]}}